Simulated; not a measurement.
{"formula": "La3PdAl3Ge2", "space_group": "P-62m", "property": "surface energy and work function", "of": {"face": "(1 0 -1 0)", "termination": "La, with Ge at 0.50 Å beneath it as cut"}, "method": {"name": "r²SCAN on a slab", "program": "dft", "known_error": "In our r²SCAN tests, work functions were 0.2 eV too low on average and up to 0.7 (37 faces of 16 crystals), and five elements' mean surface energies within 21% of measurement; compounds' are untested."}, "notes": ["The surface stress is rough: in our test on one face of a metal, it went from 0.8 to 1.9 N/m with the mesh and the thickness.", "The cut breaks 12.3 La–Al (3.48 Å), 12.3 La–Ge (3.13 Å), 12.3 La–La (3.82 Å) and 6.2 Al–Ge (2.94 Å) bonds per nm², for the two new faces together.", "The slab is bare and stoichiometric. A learned potential (PET-OMat) chose its cut and starting positions, from which r²SCAN relaxed it. A reconstruction may have been missed, and no other thickness was tried."], "structure": {"cell": {"a": 7.316, "c": 4.437}, "sites": [["La", "3f", 0.4126, 0, 0], ["Pd", "1a", 0, 0, 0], ["Al", "3g", 0.7788, 0, 0.5], ["Ge", "2d", "1/3", "2/3", 0.5]], "relaxed_in": "r²SCAN", "starting_structure": "a calculated one from the Alexandria database", "slab": {"atoms": 18, "thickness_A": 12.7, "surface_cell": {"a": 4.44, "b": 7.32, "gamma": 90.0}}}, "values": {"surface_energy_J_per_m2": 0.92, "work_function_eV": 2.46, "tensile_surface_stress_averaged_over_directions_N_per_m": 0.9, "outer_atoms_move_out_from_slab_middle_A": {"La": -0.03}}, "ground_state": {"method": "r²SCAN", "program": "dft", "energy_above_hull_meV_per_atom": 51, "magnetic_order": "none"}, "run_times": {"this_property": ["The learned potential PET-OMat, first guess at the structure, which DFT may not use (9 atoms): 9 s on 4 vCPUs (Intel Xeon).", "The learned potential PET-OMat, screening and relaxations of candidate slabs, 3 runs (at most 112 atoms): from 24 s (1 face) to 3.2 min (11 faces) on 16 vCPUs (AMD EPYC), summing to 4.8 min.", "r²SCAN relaxation in a fixed cell, 4 runs (cell with vacuum): from 23 s (27 atoms, 25 k-points, 5 steps) to 89 s (54 atoms, 15 k-points, 7 steps) on 16 vCPUs, summing to 3.0 min.", "r²SCAN single point, 5 runs: from 16 s (27 atoms, 64 k-points, cell with vacuum) to 77 s (54 atoms, 35 k-points, cell with vacuum) on 16 vCPUs (AMD EPYC), summing to 3.6 min.", "r²SCAN single point, 3 runs (9 atoms): from 45 s (960 k-points) to 2.4 min (1,144 k-points) on 4 vCPUs (Intel Xeon), summing to 5.4 min.", "Together these used 3.4 vCPU-hours.", "These runs were for 4 cuts of its faces together."]}}